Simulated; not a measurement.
{"formula": "GdIr2", "space_group": "Fd-3m", "property": "relaxed structure and ground state", "method": {"name": "LAK", "program": "VASP 6.6.1", "in_general": "The crystal is relaxed with density functional theory in VASP, a plane-wave PAW code, using LAK, a meta-GGA functional, with spin. DFT starts from a learned potential's guess (PET-MAD or PET-OMat) where that lies near the starting structure, and from the starting structure too where the guess goes far. A few collinear magnetic orders are tried wherever a moment survives, and the relaxation keeps the starting symmetry unless such an order lowers it. All this is at 0 K, for perfectly ordered crystals, without zero-point energy, spin–orbit coupling, a Hubbard U or long-range dispersion forces. VASP gives the energies, forces and stresses, and our own optimiser moves the atoms and the cell, with the stress corrected for the finite cutoff."}, "values": {"volume_Å3_per_atom": 18.62, "density_g_per_cm3": 16.11, "formation_energy_eV_per_atom": -0.825, "band_gap_eV": 0.0, "magnetic_order": "ferromagnetic", "net_spin_moment_μB_per_formula_unit": 7.0, "largest_atomic_spin_moment_μB": 7.14}, "structure": {"origin_choice": 2, "cell": {"a": 7.645}, "sites": [["Gd", "8a", 0.125, 0.125, 0.125], ["Ir", "16d", 0.5, 0.5, 0.5]], "relaxed_in": "LAK", "starting_structure": "a measured one from the Crystallography Open Database", "before_relaxation": {"space_group": "Fd-3m", "origin_choice": 2, "cell": {"a": 7.55}, "sites": [["Gd", "8a", 0.125, 0.125, 0.125], ["Ir", "16d", 0.5, 0.5, 0.5]]}}, "measured": ["Measured at an unlisted temperature: a = 7.550 Å (Compton and Matthias, Acta Crystallographica 12, 651, 1959; COD 2310173). The relaxed volume is 3.8% larger."], "notes_on_the_results": {"notes": ["Relaxed GdIr₂: space group Fd-3m, 6 atoms in the primitive cell, 18.62 Å³ per atom, 16.11 g/cm³", "Neighbours: Gd has 12 Ir at 3.17 Å and 4 Gd at 3.31 Å. Ir has 6 Ir at 2.70 Å and 6 Gd at 3.17 Å [icosahedron].", "Formation energy: −0.825 eV per atom, from ferromagnetic hcp Gd (space group P6_3/mmc) and fcc Ir (space group Fm-3m).", "Magnetism: ferromagnetic, with a net moment of 7.00 μB per formula unit (μ₀M = 1.461 T). The moments within atomic spheres, whose radii are about 0.4 of each atom's shortest bond and so grow with it, are Gd 7.14, Ir −0.19 μB.", "This is the lowest state found from six collinear starts. On the structure relaxed from parallel spins, rougher runs with fewer k-points give the states these energies in meV per Gd, by the share of Gd–Gd pairs that are opposed: parallel, 0; 1/4 at 3.31 Å and 7/12 at 6.34 Å, +26; 3/4 at 3.31 Å and 1/4 at 6.34 Å, +26; 1/4 at 3.31 Å and 3/4 at 6.34 Å, +29; all at 3.31 Å and all at 6.34 Å, +35. With the full k-points, and relaxed only where that promised a gain, the best other state lies 25 meV per Gd higher. The list leaves out further states, from +29 up.", "Band gap (LAK): none, so it is a metal. The density of states at the Fermi level, averaged over about 0.1 eV, is 0.61 per eV per atom. Its spin polarisation is 37%, in favour of the majority spin."]}, "run_times": {"this_calculation": ["VASP, LAK single point, 7 runs (spin-polarised): from 91 s (6 atoms, 4×4×4 k-mesh, light settings) to 10 min (12 atoms, 108 k-points, light settings) on 4 vCPUs (AMD EPYC), summing to 30 min.", "VASP, LAK single point, 3 runs (spin-polarised): from 8.2 min (12 atoms, 108 k-points, light settings) to 32 min (24 atoms, 108 k-points, light settings) on 16 vCPUs (AMD EPYC), summing to 51 min.", "The learned potential PET-OMat, finite-difference Hessian to precondition DFT's relaxation (6 atoms): 9 s on 4 vCPUs (AMD EPYC).", "VASP, LAK relaxation (6 atoms, 6×6×6 k-mesh, spin-polarised, 3 steps): 7.5 min on 16 vCPUs (AMD EPYC).", "VASP, LAK single point with band energies (6 atoms, 432 k-points, bands at 45 k-points, spin-polarised): 4.0 min on 16 vCPUs (AMD EPYC).", "Together these used 19 vCPU-hours."]}}